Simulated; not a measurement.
{"formula": "BaRu2Ga2C", "space_group": "P4/mmm", "property": "relaxed structure and formation energy", "method": {"name": "r²SCAN", "program": "dft", "known_error": "On alloys and other crystals with few anions or none in our tests, it missed measured formation enthalpies by 0.05 eV per atom and volumes by 1.5% on average. Its competing phases and elements may have used any of our builds. Put on one zero, their energies agreed within 0.13 meV per atom in nine of ten, but about one magnetic run in fifty ended in another state."}, "notes": ["A learned potential took the relaxation's first steps, and DFT finished it. No distortion of lower symmetry was looked for, except any that an order of spins or orbitals brings, so the crystal may be unstable against one.", "The hull is built from a list of measured and predicted phases of these elements, in the same method. Most of those were relaxed by a learned potential and then loosely by DFT, which in a few left the potential's cell as it was.", "In our tests the cohesive energies of 22 transition metals missed by 0.4 eV per atom on average, and a compound carries its elements' errors in proportion.", "The states at the Fermi level are averaged over about 0.1 eV.", "Our list of phases has no other structure of this formula, so none was compared."], "structure": {"cell": {"a": 4.121, "c": 6.136}, "sites": [["Ba", "1a", 0, 0, 0], ["Ru", "2e", 0, 0.5, 0.5], ["Ga", "2h", 0.5, 0.5, 0.2468], ["C", "1b", 0, 0, 0.5]], "relaxed_in": "r²SCAN", "before_relaxation": {"source": "a calculated one from the Alexandria database", "space_group": "P4/mmm", "cell": {"a": 4.149, "c": 6.177}, "sites": [["Ba", "1a", 0, 0, 0], ["Ru", "2e", 0, 0.5, 0.5], ["Ga", "2h", 0.5, 0.5, 0.2436], ["C", "1b", 0, 0, 0.5]]}}, "values": {"formation_energy_eV_per_atom": -0.297, "energy_above_hull_meV_per_atom": 29, "cohesive_energy_eV_per_atom": 4.95, "band_gap_eV": 0.0, "states_at_fermi_level_per_eV_per_atom": 0.26, "unenhanced_sommerfeld_coefficient_mJ_per_K2_per_mol_of_atoms": 0.61, "density_g_per_cm3": 7.82, "volume_Å3_per_atom": 17.37, "magnetic_order": "none", "dimensions_of_bonding": 3, "is_polar": false, "nearest_neighbours_Å": {"Ru–C": 2.06, "Ru–Ga": 2.58, "Ba–C": 3.07}, "neighbours": {"Ba": "2 C at 3.07 Å, 8 Ga at 3.28 Å and 8 Ru at 3.70 Å", "Ru": "2 C at 2.06 Å (180° apart), 4 Ga at 2.58 Å, 4 Ru at 2.91 Å and 4 Ba at 3.70 Å", "Ga": "4 Ru at 2.58 Å, 2 Ga at 3.03 and 3.11 Å and 4 Ba at 3.28 Å", "C": "4 Ru at 2.06 Å and 2 Ba at 3.07 Å [CRu₄Ba₂ octahedron]"}, "lowest_mixture_of_other_formulas": [{"formula": "BaRuGa3", "space_group": "Pm-3m", "share_of_atoms": 0.498, "formation_energy_eV_per_atom": -0.529, "structure_is_from": "Alexandria"}, {"formula": "Ru", "share_of_atoms": 0.234}, {"formula": "BaC6", "space_group": "P6_3/mmc", "share_of_atoms": 0.194, "formation_energy_eV_per_atom": -0.142, "structure_is_from": "the Materials Project"}, {"formula": "Ba8Ga7", "space_group": "P2_13", "share_of_atoms": 0.073, "formation_energy_eV_per_atom": -0.468, "structure_is_from": "the Materials Project"}], "energy_above_that_mixture_meV_per_atom": 29}, "notes_on_the_results": {"notes": ["The formation energy is relative to bcc Ba, hcp Ru, α-Ga and graphite.", "No lower state came from starting with parallel spins.", "Its electrons could fill whole bands, but these overlap the next by at least 0.84 eV."]}, "run_times": {"relaxation_and_ground_state": ["The learned potential PET-MAD, first guess at the structure, which DFT may not use (6 atoms): 15 s on 4 vCPUs (AMD EPYC).", "r²SCAN single point, 5 runs (6 atoms): from 6 s (294 k-points, light settings) to 11 s (810 k-points) on 4 vCPUs (AMD EPYC), summing to 47 s.", "r²SCAN relaxation (6 atoms, 384 k-points, 5 steps): 17 s on 4 vCPUs (AMD EPYC).", "r²SCAN single point with band energies (6 atoms, 400 k-points, bands at 207 k-points): 14 s on 4 vCPUs (AMD EPYC).", "Together these used 6.2 vCPU-minutes."]}}